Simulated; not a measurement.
{"formula": "La2AgAu4Zn3", "space_group": "P-4m2", "property": "orbital make-up of the electronic states", "method": {"name": "r²SCAN, with Löwdin's projections of the states", "program": "our DFT code", "known_error": "In our tests on 61 crystals, our DFT code and VASP agreed within 0.05 eV on a centre and 1 point on a share nine times in ten, but another choice of orbitals often changes a share by 10 to 60% of itself, and typically moves a centre by 0.1 eV, or by 0.3 for an early metal's d and 0.7 for a metal's p."}, "notes": ["Our DFT code projects the states on free atoms' orbitals, made orthogonal by Löwdin's method, and our own script averages over energy, so counts and shares are approximate.", "A shell's centre is the mean energy of the middle 80% of its filled states, over all its element's atoms, and its marks are the means around their 10% and 90% points. Its count includes its share of the bonds, so a formally empty shell has one too.", "In our tests against measurement (in arXiv:1505.05245 and arXiv:2007.11150), r²SCAN put the d states of Zn and Cd 1.6 to 3.2 eV too high.", "Energies are from the Fermi level, and states are counted down to −12 eV, or −17 for La 5d and Zn 3d. A shell may have gaps between its marks, so its centre is a mean and needn't be a level. Weight in a distant band can pull a mark far out, and the centre too.", "Densities of states are of both spins, and are converged to about 5%, except beside narrow peaks and in dips. Those at the Fermi level are averaged over about 0.1 eV, so beside a steep edge they take in its tail.", "The d shell of La is wide enough to take in part of the neighbours' states, so its weight in the filled states and at the Fermi level can be too high.", "The f shell of La is empty in the free atom, so its count is mixed in from other states, and its weight in the filled states and at the Fermi level depends much on the projection.", "These states are calculated without spin–orbit coupling, which would split Au 5d."], "caution": "Some of these results are doubtful; see the notes after them.", "values": {"filled_shells": {"La 5d": {"electrons_per_atom": 2.3, "centre_eV": -2.54, "lower_mark_eV": -6.4, "upper_mark_eV": -0.2}, "La 4f": {"electrons_per_atom": 0.2, "centre_eV": -1.95, "lower_mark_eV": -5.5, "upper_mark_eV": -0.1}, "Ag 4d": {"electrons_per_atom": 9.8, "centre_eV": -4.88, "lower_mark_eV": -6.0, "upper_mark_eV": -3.6}, "Au 5d": {"electrons_per_atom": 9.7, "centre_eV": -4.89, "lower_mark_eV": -6.4, "upper_mark_eV": -3.7}, "Zn 3d": {"electrons_per_atom": 10.0, "centre_eV": -7.51, "lower_mark_eV": -7.7, "upper_mark_eV": -6.6}}, "states_at_the_fermi_level_per_eV_per_atom": 0.58, "mean_states_per_eV_per_atom_in_ranges_from_the_fermi_level": {"−1.5 to 0 eV": 0.39, "−0.3 to 0 eV": 0.48, "0 to 0.3 eV": 0.62, "0 to 1.5 eV": 0.62}, "shares_at_the_fermi_level_percent": {"La 5d": 40, "La 4f": 5, "Au 5d": 5, "Ag 4d": 1, "the rest": 48}, "states_at_the_fermi_level_per_eV_per_atom_of_its_element": {"La 5d": 1.17, "La 4f": 0.15, "Ag 4d": 0.039, "Au 5d": 0.074, "Zn 3d": 0.008}}, "structure": {"cell": {"a": 4.341, "c": 11.199}, "sites": [["La", "2g", 0, 0.5, 0.2541], ["Ag", "1a", 0, 0, 0], ["Au", "1c", 0.5, 0.5, 0.5], ["Au", "1d", 0, 0, 0.5], ["Au", "2g", 0, 0.5, 0.8518], ["Zn", "1b", 0.5, 0.5, 0], ["Zn", "2g", 0, 0.5, 0.6256]], "relaxed_in": "r²SCAN", "starting_structure": "a calculated one from the Alexandria database"}, "ground_state": {"method": "r²SCAN", "program": "our DFT code", "energy_above_hull_meV_per_atom": 45, "magnetic_order": "none"}, "notes_on_the_results": {"notes": ["Within 1.5 eV of the Fermi level the density of states, per eV and atom and averaged over about 0.1 eV, is highest (0.82) at +0.60 eV. Within 1.5 eV of the Fermi level it is lowest (0.21) at −1.30 eV.", "The rest of the states lies in shells that aren't named, such as most elements' outer s, or in no orbital, as between the atoms. At the Fermi level it is so large that the named shells are a poor description. Most metals' empty p shells aren't projected on, so their neighbours' counts and shares take in part of that weight."]}, "run_times": {"this_property": ["Our DFT code, r²SCAN single point with density of states (10 atoms, 256 k-points, 1,350-point k-mesh for the density of states): 36 s on 16 vCPUs (AMD EPYC)."]}}